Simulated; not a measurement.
{"formula": "Rh2PdSn4", "space_group": "C2/m", "property": "optical response and colour of a metal", "method": {"name": "r²SCAN", "program": "dft", "known_error": "In our tests on 21 metals, its reflectance near 633 nm missed the measured one by 4 percentage points in the median, but by 19 to 28 in copper, TiN and AuAl₂, and in an earlier test by 38 in VN."}, "notes": ["The spectrum is that of independent particles, without local fields or spin–orbit coupling. The free electrons' damping isn't calculated, but taken as 0.1 eV. The transitions between bands are smeared by 0.1 eV, and their lifetimes, which would smooth peaks and dips, are left out.", "A reflectance is a flat surface's at normal incidence, and the colour is that of its mirror reflection in daylight. They and ε are means over polarisations. The film is free-standing and has that mean ε, and the sunlight is AM1.5G. The sphere is far smaller than the wavelength, and a value for a range is a mean over photon energy.", "The lowest plasmon is taken as the first energy at which ε₁ rises through zero with an ε₂ under 2, or under 5 if that zero is sharp. The strongest peak of energy loss can lie far higher. Over 8 eV ε₁ often grazes zero, so the plasmon can be many eV wide, and another zero could have counted. Its energy hasn't been tested against measurement."], "values": {"unscreened_plasma_energy_of_free_electrons_eV": 4.23, "least_unscreened_plasma_energy_over_polarisations_eV": 3.3, "polarisation_of_plasmon_and_onset": "in the direction in which the crystal conducts best", "lowest_plasmon_eV": 15.43, "interband_onset_eV": null, "reflectance_percent": {"450 nm": 49, "550 nm": 52, "633 nm": 57, "650 nm": 58}, "permittivity_at_633_nm": {"ε1": -3.0, "ε2": 20}, "interband_ε2": {"0.5 eV": 43, "0.75 eV": 37, "1 eV": 30, "1.25 eV": 34, "1.5 eV": 29, "2 eV": 19, "3 eV": 16, "5 eV": 8.5}, "plasmonic_quality_−ε1/ε2_at_633_nm": 0.15, "colour_CIELAB": {"L*": 78, "a*": 3, "b*": 4, "C*": 4}, "sunlight_absorbed_by_an_opaque_piece_percent": 42, "daylight_through_a_10_nm_film_percent": 27, "width_of_hyperbolic_range_eV": 0.0, "absorption_of_a_small_sphere_in_water_um2_per_um3": {"400 to 700 nm": 15, "700 to 1350 nm": 4.5}, "mean_interband_ε2_from_800_to_2500_nm": 34}, "structure": {"cell": {"a": 13.41, "b": 3.622, "c": 6.559, "beta": 116.52}, "sites": [["Rh", "4i", 0.2482, 0, 0.2995], ["Pd", "2a", 0, 0, 0], ["Sn", "4i", 0.1013, 0, 0.4692], ["Sn", "4i", 0.354, 0, 0.0313]], "relaxed_in": "r²SCAN", "starting_structure": "a calculated one from the Alexandria database"}, "ground_state": {"method": "r²SCAN", "program": "dft", "energy_above_hull_meV_per_atom": 59, "magnetic_order": "none"}, "notes_on_the_results": {"notes": ["The free electrons' plasma energy is 4.23 eV (4.7 along b, 4.5 at 11° from c and 3.3 at 37° from a). The plasmon is given for light polarised in the direction in which the crystal conducts best. That polarisation's ε₁ first rises through zero at 0.88 eV, but with an ε₂ of 33 that is too damped to count as a plasmon. The lowest zero that is sharp, or has little loss, is the plasmon at 15.43 eV.", "Up to 8 eV, the mean ε₂ of the transitions between bands has a local peak of 43 at 0.5 eV. For light polarised in the direction in which the crystal conducts best, the ε₂ of the transitions between bands is already over 1 at 0.3 eV, the lowest energy that is looked at, so no onset is given. A clear window, in which it stays under 1 just above the plasmon, is looked for only where the plasmon lies under 5 eV.", "At 633 nm, by axis, ε is −10 + 21i along b, −2.4 + 16i at 10° from c and 3.8 + 21i at 16° from a. Depending on the polarisation, the reflectance runs from 53 to 65%, a contrast of 13 points by the unrounded values.", "The absorption of a small sphere of it in water has no strong, clear peak between 0.5 and 5 eV, but rises to 63 μm² per μm³ by 5 eV. The sphere's plasmon needs ε₁ near −3.5 and a small ε₂.", "From 0.57 eV to 3.68 eV, ε₁ is negative for one polarisation and positive for another. But to count as hyperbolic it has to be larger in size than ε₂ in both, and no such range is 0.05 eV wide. Within that stretch it comes nearest at 0.98 eV, where ε is −12 + 33i at 9° from c and 9.7 + 29i nearly perpendicular to the bc plane."]}, "run_times": {"this_property": ["r²SCAN single point with independent-particle optics (7 atoms, 432 k-points, 113 bands, k·p interpolation between the k-points): 87 s on 4 vCPUs (Intel Xeon)."]}}